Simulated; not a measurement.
{"formula": "LaZnGa4", "space_group": "Cmcm", "property": "optical response and colour of a metal", "method": {"name": "r²SCAN", "program": "dft", "known_error": "In our tests on 21 metals, its reflectance near 633 nm missed the measured one by 4 percentage points in the median, but by 19 to 28 in copper, TiN and AuAl₂, and in an earlier test by 38 in VN."}, "notes": ["The spectrum is that of independent particles, without local fields or spin–orbit coupling. The free electrons' damping isn't calculated, but taken as 0.1 eV. The transitions between bands are smeared by 0.1 eV, and their lifetimes, which would smooth peaks and dips, are left out.", "A reflectance is a flat surface's at normal incidence, and the colour is that of its mirror reflection in daylight. They and ε are means over polarisations. The film is free-standing and has that mean ε, and the sunlight is AM1.5G. The sphere is far smaller than the wavelength, and a value for a range is a mean over photon energy.", "r²SCAN misplaces the f levels of La, so the transitions from or to them are unreliable.", "The lowest plasmon is taken as the first energy at which ε₁ rises through zero with an ε₂ under 2, or under 5 if that zero is sharp. The strongest peak of energy loss can lie far higher. Over 8 eV ε₁ often grazes zero, so the plasmon can be many eV wide, and another zero could have counted. Its energy hasn't been tested against measurement."], "structure": {"cell": {"a": 4.304, "b": 16.438, "c": 6.68}, "sites": [["La", "4c", 0, 0.3891, 0.25], ["Zn", "4c", 0, 0.7311, 0.25], ["Ga", "4a", 0, 0, 0], ["Ga", "4c", 0, 0.5744, 0.25], ["Ga", "8f", 0, 0.1765, 0.0581]], "relaxed_in": "r²SCAN", "starting_structure": "a calculated one from the Alexandria database"}, "values": {"unscreened_plasma_energy_of_free_electrons_eV": 5.24, "least_unscreened_plasma_energy_over_polarisations_eV": 4.96, "polarisation_of_plasmon_and_onset": "none, as they are those of the mean ε", "lowest_plasmon_eV": 13.36, "interband_onset_eV": null, "reflectance_percent": {"450 nm": 66, "550 nm": 68, "633 nm": 69, "650 nm": 70}, "permittivity_at_633_nm": {"ε1": -14, "ε2": 25}, "interband_ε2": {"0.5 eV": 121, "0.75 eV": 80, "1 eV": 60, "1.25 eV": 48, "1.5 eV": 35, "2 eV": 24, "3 eV": 15, "5 eV": 5.9}, "plasmonic_quality_−ε1/ε2_at_633_nm": 0.56, "colour_CIELAB": {"L*": 86, "a*": 0, "b*": 2, "C*": 2}, "sunlight_absorbed_by_an_opaque_piece_percent": 27, "daylight_through_a_10_nm_film_percent": 16, "width_of_hyperbolic_range_eV": 0.0, "absorption_of_a_small_sphere_in_water_um2_per_um3": {"400 to 700 nm": 11, "700 to 1350 nm": 2.8}, "mean_interband_ε2_from_800_to_2500_nm": 65}, "ground_state": {"method": "r²SCAN", "program": "dft", "energy_above_hull_meV_per_atom": 107, "magnetic_order": "none"}, "notes_on_the_results": {"notes": ["The free electrons' plasma energy is 5.24 eV (5.4 along a, 5.0 along b and 5.4 along c). With the transitions between bands, the lowest plasmon lies at 13.36 eV, where the mean ε₁ rises through zero and ε₂, with the free electrons' part, is 0.24.", "The mean ε₂ of the transitions between bands is already over 1 at 0.3 eV, the lowest energy that is looked at, so no onset is given. A clear window, in which it stays under 1 just above the plasmon, is looked for only where the plasmon lies under 5 eV.", "At 633 nm, depending on the polarisation, it reflects 70% along a, 71% along b and 65% along c, a contrast of 6 points.", "The absorption of a small sphere of it in water has no strong, clear peak between 0.5 and 5 eV, but rises to 76 μm² per μm³ by 5 eV. The sphere's plasmon needs ε₁ near −3.5 and a small ε₂."]}, "run_times": {"this_property": ["r²SCAN single point with independent-particle optics (12 atoms, 320 k-points, 80-point k-mesh for the optics, 169 bands, k·p interpolation between the k-points): 3.5 min on 4 vCPUs (Intel Xeon)."]}}